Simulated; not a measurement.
{"formula": "LaBiOTe2", "space_group": "P4/nmm", "property": "electric field gradients and quadrupole couplings", "method": {"name": "r²SCAN+rVV10", "program": "dft", "known_error": "In our tests on 74 crystals, 83 quadrupole couplings of various elements lay typically 10% from the measured ones, and within 25% four times in five, though small ones can be far off."}, "notes": ["The gradients are for atoms at rest. Vzz is the tensor's principal value of largest size. A coupling is the size of eQVzz/h, for the isotope's tabulated quadrupole moment Q (Stone, IAEA, INDC(NDS)-0833, 2021, and for Bi arXiv:2503.19488). A site's number counts its element's sites in the structure's order. The gradients are calculated with harder PAW data than usual, which can change the gradients at elements other than Bi by about a tenth.", "Spin–orbit coupling is left out, which can move the gradients at and beside Bi and Te. In our tests it moved some heavy elements' by next to nothing, and Bi's in Bi₂Se₃ by over half.", "The remaining notes are on the crystal's structure and ground state.", "The ground state's two gaps alone don't show whether spin–orbit coupling has inverted the bands.", "Without spin–orbit coupling, the gap in r²SCAN+rVV10 of a compound of Pb, Bi or Po can be far wider than the real one, as it is in PbTe and Bi₂Te₃.", "With spin–orbit coupling a gap in r²SCAN+rVV10 is usually too narrow, unless the bands are inverted, so it needn't be nearer the real one than the gap without."], "values": {"sites": {"La": {"Vzz_1e21_V_per_m2": 13.3, "asymmetry": 0.0, "isotope": "139La", "quadrupole_coupling_size_MHz": 66.4, "highest_NQR_line_MHz": 14.2}, "Bi": {"Vzz_1e21_V_per_m2": -21.7, "asymmetry": 0.0, "Vzz_axis": "along c (towards a neighbouring Te)", "isotope": "209Bi", "quadrupole_coupling_size_MHz": 221, "highest_NQR_line_MHz": 36.9}, "O": {"Vzz_1e21_V_per_m2": 0.197, "asymmetry": 0.0, "isotope": "17O", "quadrupole_coupling_size_MHz": 0.122, "highest_NQR_line_MHz": 0.037}, "Te1": {"Vzz_1e21_V_per_m2": -34.2, "asymmetry": 0.0}, "Te2": {"Vzz_1e21_V_per_m2": 46.2, "asymmetry": 0.0}}}, "structure": {"origin_choice": 2, "cell": {"a": 4.283, "c": 15.827}, "sites": [["La", "2c", 0.25, 0.25, 0.0721], ["Bi", "2c", 0.25, 0.25, 0.6375], ["O", "2a", 0.75, 0.25, 0], ["Te", "2c", 0.25, 0.25, 0.4049], ["Te", "2c", 0.25, 0.25, 0.8173]], "relaxed_in": "r²SCAN+rVV10", "starting_structure": "a calculated one from the Alexandria database"}, "ground_state": {"method": "r²SCAN+rVV10", "program": "dft", "energy_above_hull_meV_per_atom": 66, "magnetic_order": "none"}, "notes_on_the_results": {"notes": ["By Löwdin's projections, Bi's p orbital along the axis of Vzz holds 0.89 electrons, and the two across it 0.86 each on average. These counts move charge from anions to cations, so they compare only between sites with like neighbours, and to about 0.03 electron. In our tests an imbalance of under 0.2 electron followed the gradient poorly."]}, "run_times": {"this_property": ["r²SCAN+rVV10 single point with electric field gradients (10 atoms, 144 k-points, 800 eV cutoff): 55 s on 4 vCPUs (AMD EPYC).", "r²SCAN+rVV10 single point (10 atoms, 144 k-points): 32 s on 4 vCPUs (AMD EPYC).", "Together these used 5.8 vCPU-minutes."]}}